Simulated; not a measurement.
{"title": "A matched pair for the selective deposition of Mo: MoO₂Cl₂, with no inhibitor, on Ir(111) and on HfO₂", "precursor": "MoO₂Cl₂ [dichlorodioxomolybdenum]", "co-reactant": "H₂ [hydrogen]", "series": ["Selective deposition: MoO₂Cl₂ [dichlorodioxomolybdenum], with no inhibitor, on two surfaces. The first is each member in turn, and the second is amorphous HfO₂ with 6.7 OH per nm²"], "method": "Plane-wave PAW DFT, on periodic slabs. Learned potentials quenched any glass and proposed the poses and paths, and r²SCAN+rVV10 refined the lowest, so it gives the structures, bond lengths and charges. The other functionals' energies are single points on those structures, with hybrids only where the slab has a gap. A lower pose or path may exist, and only a few sorts of first reaction were searched.", "known_errors": "Such calculations failed our test of whether they predict a measured selectivity. A kinetic rule, which we fixed beforehand, turned their energies into a call of growth on one surface, on the other, or with no selectivity. It was right for 22 of 50 published cases (44%), where always saying “no selectivity” is right for 25. Of the 25 selective cases it got 6 and had 3 backwards, and it called 9 of the other 25 selective. Where all the functionals agreed it was right for 19 of 38. On 24 further cases it got 11, as does that same guess. This tests the slabs, the energies and that rule together, and says nothing of any one energy's accuracy. The simpler comparisons of rates that are given here weren't tested themselves, and neither they nor the methods' agreement should be read as a forecast of whether or where a film grows. Each surface is one small, ideal patch, which is taken to stay as it is. A rate is that of the most reactive site that was found, however scarce, so a face with few such sites can seem as reactive as one with many. Steps, grain boundaries, dirt, later reactions, the precursor's decomposition in the gas and the growth of nuclei are left out, so a ratio of first steps' rates isn't a film's selectivity. This method's transition states missed our check against measurements: r²SCAN+rVV10 put 18 of 19, mostly of small molecules on silicon and metals, lower against the gas than experiments do, and was off by 0.38 eV on average (76% of their mean size, or 3.7 decades in a rate at 250 °C), and rev-vdW-DF2 by 0.30 eV (59%). A second check judged r²SCAN+rVV10's mean errors by pass marks that we fixed beforehand. Its measurements are mostly of small molecules, and its desorptions mostly of weakly bound ones, near 200 K. The 55 free-energy barriers to desorption from metals were 22% off, mostly too high, which passes, but is no better than guessing one value for all (rev-vdW-DF2 was 30% off, mostly too low, and misses). Without Au and Ag r²SCAN+rVV10's error is 32%, which would miss. The 31 on bare oxides and graphite were 18% off, which passes (rev-vdW-DF2 was 29% off, and misses). The 20 prefactors of desorption were 1.5 decades off, mostly too high, which only just passes, but is no better than guessing one value for all. The 16 free-energy barriers to a first reaction on metals were 26% off, mostly too low, which misses (rev-vdW-DF2 was 26% off, mostly too low, and misses). The 14 free-energy barriers to a layer's decomposition on metals were 51% off, mostly too high, which misses, and is no better than guessing one value for all (rev-vdW-DF2 was 50% off, and misses). The worst was four times too high, in a perfect layer that left its fragments no free site, and 3 more layers gave no value. The 10 chances that a precursor reacts at a collision were 4.2 decades off, too high in 8, which misses, and is no better than guessing one value for all (rev-vdW-DF2 was 4.0 decades off, too high in 8, and misses). About half of those references are our estimates from the dose that saturates a face, whereas the calculation is for its best site. The 12 chances that H₂ or CH₄ reacts at a collision with a metal were 1.6 decades off, too high in 12, which passes (rev-vdW-DF2 was 1.0 decades off, too high in 10, and passes). The 43 full layers' densities were 27% off, which misses. On metals the outcome was right for 42 of 43 molecules that react on heating, and 18 of 27 that leave whole, which misses. Another 5 of its slowest cases hadn't ended. No rate was checked for a precursor of Mo, Ru or Hf, on a native oxide, or for any precursor on a layer. ", "definitions": "Energies are electronic ones, in eV, with no zero-point term. A binding energy, a top and a reaction energy count from the surface and the molecule apart, and are negative where they lie lower. A reaction's top is its highest saddle, or what stands in for one, and its products may lie higher still. Its barrier is that top above the whole molecule's bound state, as it's given. No barrier was searched between that state and the gas or a path's start, so the desorption barrier is taken as the binding's size. A reaction's values are those of the site where its path was followed, and its product may lie lower at another. A table of the fastest reaction's rates takes each method's own fastest at each temperature. A star marks what is bound to the surface, and ·H a molecule or ligand that has taken up a hydrogen.", "rates": {"about": "Rates are by transition-state theory, from each named method's energies on r²SCAN+rVV10's structures, with a value for each temperature. The spread is the range of the methods' logarithms. rev-vdW-DF2 and optB88-vdW are close kin, so their agreement shows little. Gases are ideal, with their translation, rigid rotation, symmetry number and spin. Calculated vibrations are r²SCAN+rVV10's harmonic ones, of the whole molecule and of the surface's light atoms that it engages. A small imaginary one counts as real, and any under 50 cm⁻¹ is raised to that. Estimated vibrations come from a rule of ours, which turns a gas's rigid motions into soft vibrations and is fitted to calculated ones, so their prefactors are only typical ones. On 919 calculated states, most of them outside that fit, it misses the free energy's thermal part by 12% on average (about 13-fold in a rate at 280 °C), and by far more with bulky ligands, so it's shifted to match a like calculated state where there is one. Where H₂ meets a precursor's fragment, the estimate for a top or an added product is instead the median of the like calculated ones, which misses those by 7% on average. Every site is taken to cover 0.2 nm², to match the calculated one, to ignore its neighbours and to trap each molecule that strikes it while it's empty. Desorption follows from that by detailed balance. “At once” marks a constant over kT/h, about 10¹³ s⁻¹, where this theory fails and no spread is given. A reaction's rate is how fast an unreacted site is converted for good, if that were its only reaction. A product can fall back until its by-product leaves, or until a further step uses it up, which is assumed to take a second. Only the time that a site spends unreacted is counted, so a rate can exceed that step's. A reaction with no barrier, whose product lies below the bound molecule, is taken straight from the gas, with no wait as that molecule, so its rate is an upper limit. An H atom that splits off an arriving molecule on a metal is assumed not to return. The rate includes the wait for a molecule, so it can't exceed the collisions, and methods that all reach that limit may still differ on the barrier. Tunnelling, other conformers and a weakly bound molecule's free gliding are left out, so the spread isn't the whole error. These are single steps on an ideal face, and not rates of growth.", "celsius": [250, 400, 550], "pressures_Pa": {"precursor": 10, "co-reactant": 100}}, "surfaces": {"Ir(111)": {"is": "bare Ir(111)", "work_function_eV": {"r²SCAN+rVV10": 5.63}}, "HfO₂": {"is": "amorphous HfO₂ with 6.7 OH per nm²", "note": "This is one patch of 1.2 nm² of one glass, whose sites differ from each other and from other patches'.", "slab's_band_edges_from_the_vacuum_eV": {"r²SCAN+rVV10": {"highest_filled": -5.69, "lowest_empty": -1.4}, "HSE06-D3(BJ)": {"highest_filled": -6.39, "lowest_empty": -1.07}}}}, "precursor_on_the_clean_surfaces": {"Ir(111)": {"cell": "1.02 nm², 64 atoms before the gas, 3×3 k-points and 570 eV", "doubts": ["Some of these results are doubtful; see the notes after them."], "whole_molecule": {"held_by": "3 bonds between its Mo and the face's Ir, 2 bonds between its Cl and the face's Ir and 1 bond between its O and the face's Ir", "shortest_distances_Å": {"its Mo to the face's Ir": 2.45, "its Cl to the face's Ir": 2.38, "its O to the face's Ir": 2.05}, "its_most_stretched_bond": "Mo–Cl, by 21%", "bader_charge_of_the_bound_molecule_e": -0.43, "binding_energy_eV": {"r²SCAN+rVV10": -2.33, "rev-vdW-DF2": -1.79, "optB88-vdW": -1.77, "spread": "0.56 eV (24%)"}, "vibrations": "calculated", "desorption": {"log10_prefactor_per_second_at_400_C": 17.7, "log10_rate_constant_per_second": {"r²SCAN+rVV10": [-3.5, 1.3, 4.3], "rev-vdW-DF2": [1.7, 5.3, 7.6], "optB88-vdW": [2.0, 5.5, 7.7], "spread": [5.5, 4.2, 3.4]}}}, "fastest_reaction_by_r²SCAN+rVV10_at_400_C": {"equation": "MoO₂Cl₂ → MoO₂Cl* + Cl*", "doubts": ["Some of these results are doubtful; see the notes after them."], "sort": "scission of its Mo–Cl bond", "lengths_at_its_top_Å": {"Mo–Cl, parting": 3.6}, "bader_charge_of_the_gas's_atoms_at_its_end_e": -0.54, "barrier_eV": "Its top lies below the bound state that is given.", "reaction_energy_eV": {"r²SCAN+rVV10": -2.62, "rev-vdW-DF2": -1.99, "optB88-vdW": -1.92, "spread": "0.70 eV (27%)"}, "vibrations": "calculated", "notes_on_the_results": {"doubts": ["By r²SCAN+rVV10 at 400 °C its product mostly falls back, so its rate rests on the assumed further step, and would be higher if that is quicker, as when its parts move apart on the metal or one of them desorbs.", "One of its bonds parts where no saddle was located, so its saddle is that of another stage."]}}, "log10_rate_of_the_fastest_reaction_per_site_per_second": {"r²SCAN+rVV10": [3.2, 2.6, 1.8], "rev-vdW-DF2": [2.4, 0.8, -1.8], "optB88-vdW": [1.9, 0.2, -2.2], "spread": [1.3, 2.4, 4.0]}, "notes_on_the_results": {"doubts": ["The bound molecule has a bond far longer than in the gas (Mo–Cl, by 21%), so it's only loosely called whole."]}}, "HfO₂": {"cell": "1.19 nm², 105 atoms before the gas, 1×1 k-points and 540 eV", "doubts": ["Some of these results are doubtful; see the notes after them."], "whole_molecule": {"held_by": "2 bonds between its Mo and the face's O, 1 bond between its O and the face's Hf, 1 hydrogen bond between its Cl and the face's H and 1 hydrogen bond between its O and the face's H", "shortest_distances_Å": {"its Mo to the face's O": 2.07, "its O to the face's Hf": 2.21, "its Cl to the face's H": 2.14}, "its_most_stretched_bond": "Mo–Cl, by 9%", "bader_charge_of_the_bound_molecule_e": -0.22, "binding_energy_eV": {"r²SCAN+rVV10": -1.92, "rev-vdW-DF2": -1.5, "optB88-vdW": -1.7, "HSE06-D3(BJ)": -1.88, "ωB97M-V": -1.86, "spread": "0.42 eV (22%)"}, "vibrations": "calculated", "desorption": {"log10_prefactor_per_second_at_400_C": 18.1, "log10_rate_constant_per_second": {"r²SCAN+rVV10": [0.8, 4.7, 7.1], "rev-vdW-DF2": [4.8, 7.8, 9.7], "optB88-vdW": [3.0, 6.4, 8.5], "HSE06-D3(BJ)": [1.3, 5.0, 7.4], "ωB97M-V": [1.4, 5.1, 7.5], "spread": [4.0, 3.1, 2.6]}}}, "fastest_reaction_by_r²SCAN+rVV10_at_400_C": {"equation": "O–H* + MoO₂Cl₂ → O–MoO₂Cl* + HCl", "doubts": ["Some of these results are doubtful; see the notes after them."], "sort": "exchange of its Cl with the face's O–H", "lengths_at_its_top_Å": {"O–H, parting": 1.37, "H–Cl, forming": 1.44, "Mo–O, forming": 1.89}, "barrier_eV": {"r²SCAN+rVV10": 0.59, "rev-vdW-DF2": 0.48, "optB88-vdW": 0.54, "HSE06-D3(BJ)": 0.46, "ωB97M-V": 0.71, "spread": "0.25 eV (42%)"}, "reaction_energy_with_the_by_product_in_the_gas_eV": {"r²SCAN+rVV10": -1.02, "rev-vdW-DF2": -0.77, "optB88-vdW": -0.89, "HSE06-D3(BJ)": -1.1, "ωB97M-V": -1.01, "spread": "0.33 eV (32%)"}, "the_same_with_the_product_settled_to_a_lower_form_which_the_rates_do_not_use_eV": {"r²SCAN+rVV10": -1.22, "rev-vdW-DF2": -0.93, "optB88-vdW": -1.05, "HSE06-D3(BJ)": -1.31, "ωB97M-V": -1.21, "spread": "0.38 eV (31%)"}, "desorption_barrier_of_the_by_product_eV": {"r²SCAN+rVV10": 0.36, "rev-vdW-DF2": 0.33, "optB88-vdW": 0.36, "HSE06-D3(BJ)": 0.38, "ωB97M-V": 0.28, "spread": "0.10 eV (28%)"}, "vibrations": "calculated", "log10_prefactor_per_second_at_400_C": 12.4, "notes_on_the_results": {"doubts": ["An approximate top stands in for its transition state, so its rate is rough.", "Its top is a saddle that a separate search of ours found, and wasn't converged again here."]}}, "log10_rate_of_the_fastest_reaction_per_site_per_second": {"r²SCAN+rVV10": [4.2, 4.2, 4.1], "rev-vdW-DF2": [4.2, 4.2, 4.0], "optB88-vdW": [4.2, 4.2, 4.1], "HSE06-D3(BJ)": [4.2, 4.2, 4.1], "ωB97M-V": [4.2, 4.2, 4.1], "spread": [0.0, 0.0, 0.1]}, "other_reactions": [{"equation": "MoO₂Cl₂ → MoO₂Cl* + Cl*", "doubts": ["Some of these results are doubtful; see the notes after them."], "r²SCAN+rVV10": {"reaction_energy_eV": -1.87}, "notes_on_the_results": {"doubts": ["At 400 °C its product mostly falls back.", "One of its bonds parts where no saddle was located, so its saddle is that of another stage.", "Its saddle is very loose, or another motion's."]}}, {"equation": "O–H* + MoO₂Cl₂ → O–MoOCl₂(OH)*", "doubts": ["Some of these results are doubtful; see the notes after them."], "r²SCAN+rVV10": {"reaction_energy_eV": -1.96}, "notes_on_the_results": {"doubts": ["At 400 °C its product mostly falls back.", "Its reaction energy is that of a lower form of the product, to which no way was calculated."]}}], "notes_on_the_results": {"doubts": ["D3's coefficients for Mo switch near these structures, by a step of about 0.09 eV for each such atom, so HSE06-D3(BJ)'s values are less sure."]}}}, "co_reactant_on_the_clean_surface": {"Ir(111)": {"cell": "1.02 nm², 64 atoms before the gas, 3×3 k-points and 570 eV", "whole_molecule": {"held_by": "no bond or hydrogen bond, going by distances", "shortest_distances_Å": {"its H to the face's Ir": 3.02}, "bader_charge_of_the_bound_molecule_e": -0.01, "binding_energy_eV": {"r²SCAN+rVV10": -0.05, "rev-vdW-DF2": -0.04, "optB88-vdW": -0.05, "spread": "0.01 eV"}, "vibrations": "calculated", "desorption": {"log10_prefactor_per_second_at_400_C": 10.8, "log10_rate_constant_per_second": {"r²SCAN+rVV10": [11.3, 11.2, 11.1], "rev-vdW-DF2": [11.5, 11.4, 11.2], "optB88-vdW": [11.3, 11.2, 11.1], "spread": [0.2, 0.2, 0.1]}}}, "fastest_reaction_by_r²SCAN+rVV10_at_400_C": {"equation": "H₂ → H* + H*", "doubts": ["Some of these results are doubtful; see the notes after them."], "sort": "scission of its H–H bond", "bader_charge_of_the_gas's_atoms_at_its_end_e": -0.11, "vibrations": "calculated", "notes_on_the_results": {"doubts": ["No barrier was found on the path to its product. By r²SCAN+rVV10 at 400 °C its H could return within a second, so its rate holds only if that H is carried off."]}}, "log10_rate_of_the_fastest_reaction_per_site_per_second": {"r²SCAN+rVV10": [6.2, 6.2, 6.1], "rev-vdW-DF2": [6.2, 6.2, 6.1], "optB88-vdW": [6.2, 6.2, 6.1], "spread": [0.0, 0.0, 0.0]}}}, "co_reactant_on_what_the_precursor_leaves_at_250_C": {"HfO₂": {"the_fragment": "It's the product of O–H* + MoO₂Cl₂ → O–MoO₂Cl* + HCl. The fragment is taken as given. By r²SCAN+rVV10 at 250 °C and 10 Pa it forms at 10^4.2 s⁻¹ for each site. That first reaction has doubts of its own. An atom that is called the face's may be the fragment's.", "cell": "1.19 nm², 108 atoms before the gas, 1×1 k-points and 540 eV", "doubts": ["Some of these results are doubtful; see the notes after them."], "whole_molecule": {"held_by": "no bond or hydrogen bond, going by distances", "shortest_distances_Å": {"its H to the face's Hf": 3.26}, "bader_charge_of_the_bound_molecule_e": 0.0, "binding_energy_eV": {"r²SCAN+rVV10": -0.11, "rev-vdW-DF2": -0.09, "optB88-vdW": -0.12, "HSE06-D3(BJ)": -0.13, "ωB97M-V": -0.13, "spread": "0.04 eV (36%)"}, "vibrations": "calculated", "desorption": {"log10_prefactor_per_second_at_400_C": 12.9, "log10_rate_constant_per_second": {"r²SCAN+rVV10": [12.9, 12.9, 12.9], "rev-vdW-DF2": ["at once", 13.1, 13.0], "optB88-vdW": [12.8, 12.9, 12.8], "HSE06-D3(BJ)": [12.7, 12.8, 12.8], "ωB97M-V": [12.7, 12.8, 12.8], "spread": [null, 0.3, 0.2]}}}, "fastest_reaction_by_r²SCAN+rVV10_at_400_C": {"equation": "MoO₂Cl* + H₂ → MoHO₂* + HCl", "sort": "transfer of its hydrogen to the fragment's Cl", "lengths_at_its_top_Å": {"H–H, parting": 0.98, "H–Cl, forming": 1.57, "Mo–H, forming": 1.86}, "barrier_eV": {"r²SCAN+rVV10": 1.25, "rev-vdW-DF2": 1.19, "optB88-vdW": 1.25, "HSE06-D3(BJ)": 1.26, "ωB97M-V": 1.45, "spread": "0.26 eV (21%)"}, "top_eV": {"r²SCAN+rVV10": 1.14, "rev-vdW-DF2": 1.1, "optB88-vdW": 1.13, "HSE06-D3(BJ)": 1.13, "ωB97M-V": 1.32, "spread": "0.22 eV (19%)"}, "reaction_energy_with_the_by_product_in_the_gas_eV": {"r²SCAN+rVV10": 1.45, "rev-vdW-DF2": 1.33, "optB88-vdW": 1.4, "HSE06-D3(BJ)": 1.32, "ωB97M-V": 1.21, "spread": "0.24 eV (17%)"}, "desorption_barrier_of_the_by_product_eV": {"r²SCAN+rVV10": 0.41, "rev-vdW-DF2": 0.37, "optB88-vdW": 0.4, "HSE06-D3(BJ)": 0.39, "ωB97M-V": 0.15, "spread": "0.26 eV (63%)"}, "vibrations": "calculated", "log10_prefactor_per_second_at_400_C": 10.5}, "log10_rate_of_the_fastest_reaction_per_site_per_second": {"r²SCAN+rVV10": [-7.9, -5.2, -3.6], "rev-vdW-DF2": [-7.3, -4.9, -3.4], "optB88-vdW": [-7.6, -5.1, -3.5], "HSE06-D3(BJ)": [-7.6, -5.1, -3.5], "ωB97M-V": [-9.5, -6.6, -4.7], "spread": [2.2, 1.7, 1.3]}, "other_reactions": [{"equation": "MoO₂Cl* + H₂ → MoHOCl(OH)*", "r²SCAN+rVV10": {"top_eV": 1.35, "reaction_energy_eV": 0.51}, "notes_on_the_results": {"doubts": ["At 400 °C its product mostly falls back."]}}], "notes_on_the_results": {"doubts": ["D3's coefficients for Mo switch near these structures, by a step of about 0.09 eV for each such atom, so HSE06-D3(BJ)'s values are less sure."]}}}, "comparison": {"about": "These are calculated steps on ideal slabs, and no forecast of whether or where a film grows, even where the methods agree. A rule that we built on such steps called 22 of 50 published cases of selective deposition rightly (44%), where always saying “no selectivity” gets 25. What follows comes from the same states as the rates above. The precursor's uptake is how often an empty site gains it for at least a second. Where the bound molecule stays that long, every collision is assumed to count, less any that a calculated saddle before that state turns back. Otherwise it's the collisions times the chance of its likeliest reaction that leaves its central atom there. It has a range where a product can fall back or carry that atom off, or where the whole molecule, if it ignored its neighbours, would fill most sites but leaves within a second, as the further step that uses that state up takes a second or no time. Where r²SCAN+rVV10 has a by-product leave within that second, its calculated exit is the further step, and gives no range.", "log10_of_the_precursor's_uptake_on_Ir(111)_over_that_on_HfO₂": {"r²SCAN+rVV10": [0.0, 0.0, "-2.1 to 0.0"], "rev-vdW-DF2": [-0.1, "-3.4 to 0.0", "-5.8 to 0.1"], "optB88-vdW": [-0.3, "-3.9 to 0.0", "-6.3 to 0.0"], "spread": [0.3, 3.9, 4.2]}, "at_400_C": "By r²SCAN+rVV10, on Ir(111) the precursor is taken up by reacting (MoO₂Cl₂ → MoO₂Cl* + Cl*), at about 10^4 s⁻¹. On Ir(111) that uptake is an empty site's, but most sites hold the whole molecule, and so react at about 10^3 s⁻¹. On Ir(111) part of that reaction's way has no calculated top, so the rate may be too high. On HfO₂ the precursor is taken up by reacting (O–H* + MoO₂Cl₂ → O–MoO₂Cl* + HCl), at very roughly 10^4 s⁻¹. On HfO₂ the top is approximate, so the rate is rough. Its calculated uptake is within tenfold on the two by r²SCAN+rVV10, but left undecided between the two by rev-vdW-DF2 and optB88-vdW. It's over 1 s⁻¹ on both by all 3 methods."}}